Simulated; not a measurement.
{"formula": "Rb2PuO2Cl4", "space_group": "C2/m", "property": "surface energy and band edges", "of": {"face": "(0 0 1)", "termination": "Rb, with O at 0.34 Å beneath it as cut"}, "method": {"name": "r²SCAN+rVV10 on a slab, with HSE06 for the band edges that are marked so", "program": "dft", "known_error": "Magnets with a gap are untested, and on ten faces of other crystals ionisation energies were on average 0.8 eV too low in r²SCAN and 0.4 eV off in HSE06, and up to 1.7 and 1.1 too low."}, "notes": ["The slab was started in the crystal's magnetic order, and no other was tried at the face.", "Its f electrons can settle in other orbitals than the crystal's, which isn't checked directly. In our tests that moved a metal's surface energy by about 0.1 J/m², and made an oxide's far too high.", "The moments are sizes, for each element's outermost atoms, however deep those lie. Each is within a sphere whose radius is about 0.4 of its atom's shortest bond, so a change in that bond at the face changes the value by that alone.", "The cut breaks 9.5 Rb–Cl (3.32 Å) and 4.7 Rb–O (3.28 Å) bonds per nm², for the two new faces together.", "The slab's atoms weren't shaken in DFT, so any distortion that orders the orbitals at the face may have been missed. In our tests with a U on six faces whose ions have a choice of orbitals, shaking lowered two surface energies, by 12 and 23%.", "The slab is bare and stoichiometric. A learned potential (PET-OMat) chose its cut and starting positions, from which r²SCAN+rVV10 relaxed it, with its middle held. A reconstruction may have been missed.", "The remaining notes are on the crystal's structure and ground state.", "A partly filled 5f shell has several states in r²SCAN, and a calculation can end in one that is up to 0.1 eV per atom above the lowest, with another gap and another ranking of the magnetic orders.", "r²SCAN puts the filled 5f levels of plutonium too high and the empty ones too low, so the real gap may be much wider than r²SCAN's, as it was by 1.5 to 2 eV in our tests of three dioxides.", "r²SCAN+rVV10 can choose the wrong magnetic order, or give one to a crystal that really has none."], "caution": "The crystal's structure or ground state is in some doubt; see the notes after the results.", "values": {"surface_energy_J_per_m2": 0.19, "ionisation_energy_eV": 6.36, "electron_affinity_eV": 5.09, "ionisation_energy_hse06_eV": 7.22, "electron_affinity_hse06_eV": 4.45, "gap_at_face_eV": 1.28, "tensile_surface_stress_averaged_over_directions_N_per_m": 0.0, "outer_atoms_move_out_from_slab_middle_A": {"Rb": -0.16}, "moment_within_spheres_of_topmost_atoms_μB": {"Pu": 1.62}, "their_moment_within_spheres_in_the_crystal_μB": {"Pu": 1.63}}, "structure": {"cell": {"a": 11.221, "b": 7.511, "c": 5.533, "beta": 98.17}, "sites": [["Rb", "4i", 0.3407, 0, 0.695], ["Pu", "2a", 0, 0, 0], ["O", "4i", 0.1174, 0, 0.2428], ["Cl", "8j", 0.1079, 0.2582, 0.7826]], "relaxed_in": "r²SCAN+rVV10", "starting_structure": "a measured one from the Crystallography Open Database", "slab": {"atoms": 54, "thickness_A": 16.4, "surface_cell": {"a": 7.51, "b": 11.22, "gamma": 90.0}}}, "ground_state": {"method": "r²SCAN+rVV10", "program": "dft", "energy_above_hull_meV_per_atom": 0, "magnetic_order": "antiferromagnetic"}, "notes_on_the_results": {"notes": ["Spin–orbit coupling is left out, which can narrow the gap, and move a band edge by up to about 1 eV if that has Pu character.", "The remaining notes are on the crystal's structure and ground state.", "The ground state's moments on plutonium are the spins alone, without the orbital moments that spin–orbit coupling brings. The real moments on plutonium, and their order, may be quite different, or they may vanish."]}, "run_times": {"this_property": ["The learned potential PET-OMat, first guess at the structure, which DFT may not use (18 atoms): 13 s on 4 vCPUs (AMD EPYC).", "The learned potential PET-OMat, screening and relaxations of candidate slabs, 3 runs (at most 96 atoms): from 1.8 min (1 face) to 6.2 min (12 faces) on 16 vCPUs (AMD EPYC), summing to 10 min.", "r²SCAN+rVV10 relaxation in a fixed cell, 6 runs (spin-polarised, cell with vacuum): from 4.3 min (36 atoms, 6 k-points, 3 steps) to 13 min (36 atoms, 4 k-points, 6 steps) on 16 vCPUs (AMD EPYC), summing to 43 min.", "r²SCAN+rVV10 single point, 12 runs (spin-polarised): from 66 s (18 atoms, 30 k-points) to 8.7 min (54 atoms, 9 k-points, cell with vacuum) on 16 vCPUs (AMD EPYC), summing to 36 min.", "r²SCAN+rVV10 single point with band energies, 4 runs (spin-polarised): from 41 s (18 atoms, 18 k-points, bands at 1 k-point) to 10 min (54 atoms, 9 k-points, bands at 17 k-points, cell with vacuum) on 16 vCPUs (AMD EPYC), summing to 25 min.", "HSE06 single point with band energies, 2 runs (18 atoms, 18 k-points, bands at 2 k-points, spin-polarised): 5.1 to 6.3 min each on 16 vCPUs (AMD EPYC).", "PBEsol+U single point, 2 runs (18 atoms, 9 k-points, spin-polarised): 6 to 22 s each on 4 vCPUs (AMD EPYC).", "PBEsol+U single point (18 atoms, 9 k-points, spin-polarised): 23 s on 16 vCPUs (AMD EPYC).", "PBEsol+U search for the lowest filling of the orbitals (18 atoms, 9 k-points, spin-polarised, light settings): 42 s on 4 vCPUs (AMD EPYC).", "HSE06 single point, 3 runs (36 atoms, 4 k-points, spin-polarised, cell with vacuum): 39 min to 5.1 h each on 16 vCPUs (AMD EPYC), summing to 6.6 h.", "HSE06 single point, with its SCF unconverged (36 atoms, 4 k-points, spin-polarised, cell with vacuum): 6.5 min on 16 vCPUs (AMD EPYC).", "Together these used 141 vCPU-hours.", "These runs were for 3 cuts of its faces together."]}}